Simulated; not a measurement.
{"formula": "EuTl3", "space_group": "Pm-3m", "property": "surface energy and work function", "of": {"face": "(1 1 0)", "termination": "half a plane of Tl, with EuTl at 1.71 Å beneath it as cut"}, "method": {"name": "r²SCAN on a slab", "program": "dft", "known_error": "In our r²SCAN tests on four faces of Fe and Ni, work functions were 0.25 to 1.0 eV too low, and Fe's mean surface energy matched measurement; other magnets' are untested."}, "notes": ["The slab was started in the crystal's magnetic order, and no other was tried at the face.", "The surface stress is rough: in our test on one face of a metal, it went from 0.8 to 1.9 N/m with the mesh and the thickness.", "The moments are sizes, for each element's outermost atoms, however deep those lie. Each is within a sphere whose radius is about 0.4 of its atom's shortest bond, so a change in that bond at the face changes the value by that alone.", "The cut leaves half of one plane on each side, and a face that ends in a whole plane can have very different values.", "The cut breaks 18.0 Eu–Tl (3.43 Å) and 18.0 Tl–Tl (3.43 Å) bonds per nm², for the two new faces together.", "The slab is bare and stoichiometric. A learned potential (PET-OMat) chose its cut and starting positions, from which r²SCAN relaxed it. A reconstruction may have been missed, and no other thickness was tried.", "The values leave out spin–orbit coupling.", "The remaining notes are on the crystal's structure and ground state.", "r²SCAN puts Eu's filled 4f levels too high, which narrows the gap of a compound of divalent Eu or closes it, and its volume can be 5% too small.", "r²SCAN can choose the wrong magnetic order in a metal."], "values": {"surface_energy_J_per_m2": 0.65, "work_function_eV": 3.6, "tensile_surface_stress_averaged_over_directions_N_per_m": 0.5, "outer_atoms_move_out_from_slab_middle_A": {"Tl": -0.08}, "moment_within_spheres_of_topmost_atoms_μB": {"Eu": 6.98}, "their_moment_within_spheres_in_the_crystal_μB": {"Eu": 6.92}}, "structure": {"cell": {"a": 4.851}, "sites": [["Eu", "1a", 0, 0, 0], ["Tl", "3c", 0, 0.5, 0.5]], "relaxed_in": "r²SCAN", "starting_structure": "a calculated one from the Materials Project", "slab": {"atoms": 24, "thickness_A": 10.3, "surface_cell": {"a": 6.86, "b": 9.7, "gamma": 90.0}}}, "ground_state": {"method": "r²SCAN", "program": "dft", "energy_above_hull_meV_per_atom": 0, "magnetic_order": "antiferromagnetic"}, "notes_on_the_results": {"notes": ["Another cut of this face gives 0.65 J/m², as the mean of its two sides."]}, "run_times": {"this_property": ["The learned potential PET-OMat, first guess at the structure, which DFT may not use (8 atoms): 9 s on 4 vCPUs (AMD EPYC).", "The learned potential PET-OMat, screening and relaxations of candidate slabs, 3 runs (at most 96 atoms): from 31 s (1 face) to 2.1 min (9 faces) on 16 vCPUs (AMD EPYC), summing to 3.1 min.", "r²SCAN relaxation in a fixed cell, 4 runs (spin-polarised, cell with vacuum): from 35 s (16 atoms, 36 k-points, 5 steps) to 2.3 min (24 atoms, 24 k-points, 7 steps) on 16 vCPUs (AMD EPYC), summing to 5.3 min.", "r²SCAN single point, 4 runs (spin-polarised, cell with vacuum): from 29 s (16 atoms, 64 k-points) to 88 s (24 atoms, 48 k-points) on 16 vCPUs (AMD EPYC), summing to 3.7 min.", "r²SCAN single point, 3 runs (8 atoms, spin-polarised): from 3.6 min (768 k-points) to 7.4 min (912 k-points) on 4 vCPUs (Intel Xeon), summing to 15 min.", "Together these used 4.3 vCPU-hours.", "These runs were for 4 cuts of its faces together."]}}